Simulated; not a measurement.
{"formula": "RbSmS4", "space_group": "P4/nbm", "property": "relaxed structure and formation energy", "method": {"name": "r²SCAN+rVV10", "program": "our DFT code"}, "notes": ["A learned potential took the relaxation's first steps, and DFT finished it. No distortion of lower symmetry was looked for, except any that an order of spins or orbitals brings, so the crystal may be unstable against one.", "The hull is built from a list of measured and predicted phases of these elements, in the same method. Most of those were relaxed by a learned potential and then loosely by DFT, which in a few left the potential's cell as it was.", "The formation energy is relative to bcc Rb, rhombohedral Sm and orthorhombic S₈.", "Our list of phases has no other structure of this formula, so none was compared.", "Sm is calculated as trivalent, with its 4f electrons held in the core, so their moment and levels are left out. Its PAW file is pslibrary's, regenerated with an added f projector that was set by agreement with VASP.", "Holding 4f in the core leaves false steps in formation energy from one lanthanide to the next. The energy above the hull mostly cancels these steps. A frozen 4f shell overstates the lanthanides' contraction. In our r²SCAN tests against measured cells, insulators' volumes were typically 2% too large with Pr or Nd and 1 to 2% too small with Dy to Tm, against 0.5% too large with Y, La or Lu. Sm's empty 4f level may really lie below the conduction band, and narrow the gap.", "The gap in r²SCAN+rVV10 is typically 20 to 30% too narrow, by our tests."], "values": {"formation_energy_eV_per_atom": -1.461, "energy_above_hull_meV_per_atom": 1, "band_gap_eV": 1.38, "gap_is_direct": false, "least_direct_gap_eV": 1.78, "density_g_per_cm3": 4.09, "volume_Å3_per_atom": 24.65, "magnetic_order_without_4f_moments": "none", "dimensions_of_bonding": 3, "is_polar": false, "nearest_neighbours_Å": {"S–S": 2.1, "Sm–S": 2.9, "Rb–S": 3.41}, "neighbours": {"Rb": "8 S at 3.41 Å", "Sm": "8 S at 2.90 Å [SmS₈ square antiprism]", "S": "1 S at 2.10 Å, 2 Sm at 2.90 Å and 2 Rb at 3.41 Å"}, "lowest_mixture_of_other_formulas": [{"formula": "Rb2S5", "space_group": "P2_12_12_1", "share_of_atoms": 0.486, "formation_energy_eV_per_atom": -0.74, "structure_is_from": "the Materials Project"}, {"formula": "Sm10S19", "space_group": "P4_2/n", "share_of_atoms": 0.403, "formation_energy_eV_per_atom": -2.143, "structure_is_from": "the Materials Project"}, {"formula": "RbSmS2", "space_group": "R-3m", "share_of_atoms": 0.111, "formation_energy_eV_per_atom": -2.156, "structure_is_from": "the Materials Project"}], "energy_above_that_mixture_meV_per_atom": 1}, "structure": {"origin_choice": 2, "cell": {"a": 6.001, "c": 8.212}, "sites": [["Rb", "2a", 0.25, 0.25, 0], ["Sm", "2b", 0.25, 0.25, 0.5], ["S", "8m", 0.1261, 0.8739, 0.298]], "relaxed_in": "r²SCAN+rVV10", "before_relaxation": {"source": "a calculated one from the Alexandria database", "space_group": "P4/nbm", "origin_choice": 2, "cell": {"a": 6.047, "c": 8.374}, "sites": [["Rb", "2a", 0.25, 0.25, 0], ["Sm", "2b", 0.25, 0.25, 0.5], ["S", "8m", 0.1265, 0.8735, 0.3009]]}}, "notes_on_the_results": {"notes": ["Through its 8 S, Sm shares edges with 4 Sm. That count leaves out Rb.", "The relaxed crystal is itself among the listed phases, one from Alexandria.", "No moments survive from a start with parallel spins.", "The band gap is indirect, from Γ to a point near k = (0.29, 0.29, 0). The least direct gap lies at Γ. Here k is in the reciprocal axes of the conventional cell."], "on_the_method": {"known_error": "On compounds with a large volume per atom in our tests, it missed measured formation enthalpies by 0.06 eV per atom and volumes by 1.7% on average. Its competing phases and elements may have used any of our builds. Put on one zero, their energies agreed within 0.13 meV per atom in nine of ten, but about one magnetic run in fifty ended in another state."}}, "run_times": {"relaxation_and_ground_state": ["The learned potential PET-OMat, first guess at the structure, which DFT may not use (12 atoms): 12 s on 4 vCPUs (Intel Xeon).", "Our DFT code, r²SCAN+rVV10 single point, 2 runs (12 atoms): 16 s (150 k-points) and 27 s (36 k-points, spin-polarised) on 4 vCPUs (Intel Xeon).", "Our DFT code, r²SCAN+rVV10 relaxation (12 atoms, 36 k-points, 6 steps): 37 s on 4 vCPUs (Intel Xeon).", "Our DFT code, r²SCAN+rVV10 single point with band energies (12 atoms, 36 k-points, bands at 65 k-points): 7 s on 16 vCPUs (Intel Xeon).", "Our DFT code, r²SCAN+rVV10 single point with band energies (12 atoms, 36 k-points, bands at 17 k-points): 13 s on 4 vCPUs (Intel Xeon).", "Together these used 8.9 vCPU-minutes."]}}